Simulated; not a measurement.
{"formula": "Ba6Pt2Ag", "space_group": "R3", "property": "electric field gradients and quadrupole couplings", "method": {"name": "r²SCAN", "program": "dft", "known_error": "In our tests on 74 crystals, 83 quadrupole couplings of various elements lay typically 10% from the measured ones, and within 25% four times in five, though small ones can be far off."}, "notes": ["Spin–orbit coupling is left out, which can move the gradients at and beside Pt. In our tests it moved some heavy elements' by next to nothing, and Bi's in Bi₂Se₃ by over half."], "caution": "Some of these results are doubtful; see the notes after them.", "values": {"sites": null}, "structure": {"cell": {"a": 8.02, "c": 22.714}, "sites": [["Ba", "9b", -0.0004, 0.3472, 0], ["Ba", "9b", 0.002, 0.7008, 0.4984], ["Pt", "3a", 0, 0, 0.4093], ["Pt", "3a", 0, 0, 0.5885], ["Ag", "3a", 0, 0, 0.0847]], "relaxed_in": "r²SCAN", "starting_structure": "a calculated one from the Alexandria database"}, "ground_state": {"method": "r²SCAN", "program": "dft", "energy_above_hull_meV_per_atom": 44, "magnetic_order": "none"}, "notes_on_the_results": {"notes": ["The gradients are for atoms at rest. Vzz is the tensor's principal value of largest size, in 10²¹ V/m², and η its asymmetry. A site's number counts its element's sites in the structure's order. None is given as a value, since a gradient at Pt didn't settle.", "At Pt1, Vzz = +1.58 along c and η = 0.", "The gradient at Pt2 didn't settle, since its Vzz of about +0.08 changes by 0.06 on a coarser mesh of k-points.", "By Löwdin's projections, Pt1's d orbitals hold 9.19 electrons, and dxy + dx²−y² − (dxz + dyz)/2 − dz² is +0.01, with z along the axis of Vzz. These counts move charge from anions to cations, so they compare only between sites with like neighbours, and to about 0.03 electron. A positive imbalance makes Vzz more positive, but uneven p orbitals, which aren't counted, often outweigh it.", "Vzz at other sites: Ba1 −8.14, Ba2 +4.27 (with η = 0.98, so of unsure sign), Ag −0.44.", "At another element's site that isn't called unsure, a coarser mesh of k-points may change the gradient by up to a quarter, or by 0.04 × 10²¹ V/m² where it is small."]}, "run_times": {"this_property": ["r²SCAN single point with electric field gradients, 2 runs (9 atoms, 800 eV cutoff): 69 s (448 k-points) and 1.9 min (10×10×10 k-mesh) on 16 vCPUs (AMD EPYC).", "r²SCAN single point (9 atoms, 6×6×6 k-mesh): 20 s on 16 vCPUs (AMD EPYC).", "Together these used 55 vCPU-minutes."]}}